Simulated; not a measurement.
{"formula": "CsCmTe2", "space_group": "R-3m", "property": "relaxed structure and formation energy", "method": {"name": "r²SCAN+rVV10", "program": "dft", "known_error": "On compounds of Pa to Cm in our tests, with or without rVV10, it missed over 50 measured formation enthalpies by 0.07 to 0.08 eV per atom and 147 volumes by 2.2% on average."}, "notes": ["DFT took every step of the relaxation. No distortion of lower symmetry was looked for, except any that an order of spins or orbitals brings, so the crystal may be unstable against one.", "The values with spin–orbit coupling rest on a further run, with no atom moved and the spins started along c. All the others leave it out. With Pa to Cm we haven't tested the coupling's effect on the formation energy against measurement, and it can differ much between functionals and between programs.", "The hull is built from a list of measured and predicted phases of these elements, in the same method. Most of those were relaxed by a learned potential and then loosely by DFT, which in a few left the potential's cell as it was.", "In our tests the cohesive energies of Th to Cm missed by up to 1 eV per atom.", "The density takes Cm's mass number as 247.", "Nearly all the compounds of Cm from which the hull is built are copies of like elements' compounds, so a missing competing phase is likelier than usual.", "Curium has no stable isotope, so this crystal is radioactive.", "Its gap is called direct or indirect in the zone of the magnetic cell, which is twice as large as the crystal's primitive cell and folds its bands.", "The gap in r²SCAN+rVV10 is typically 20 to 30% too narrow, by our tests.", "With spin–orbit coupling a gap in r²SCAN+rVV10 is usually too narrow, so it needn't be nearer the real one than the gap without.", "r²SCAN+rVV10 can choose the wrong magnetic order, or give one to a crystal that really has none."], "caution": "Some of these results are doubtful; see the notes after them.", "structure": {"cell": {"a": 4.579, "c": 26.592}, "sites": [["Cs", "3a", 0, 0, 0], ["Cm", "3b", 0, 0, 0.5], ["Te", "6c", 0, 0, 0.2314]], "relaxed_in": "r²SCAN+rVV10", "before_relaxation": {"source": "a guess, made by putting other elements into another crystal's structure, with its cell estimated from like compounds, by learned potentials and a fit to DFT's volumes", "space_group": "R-3m", "cell": {"a": 4.647, "c": 26.393}, "sites": [["Cs", "3a", 0, 0, 0], ["Cm", "3b", 0, 0, 0.5], ["Te", "6c", 0, 0, 0.2308]]}}, "values": {"formation_energy_eV_per_atom": -1.581, "energy_above_hull_meV_per_atom": 0, "cohesive_energy_eV_per_atom": 4.06, "band_gap_eV": 1.64, "gap_is_direct": false, "least_direct_gap_eV": 1.73, "density_g_per_cm3": 6.55, "volume_Å3_per_atom": 40.24, "magnetic_order": "antiferromagnetic", "kind_of_order_is_decided_in_this_method": true, "net_moment_μB_per_formula_unit": 0.0, "formation_energy_with_spin_orbit_eV_per_atom": -1.56, "band_gap_with_spin_orbit_eV": 1.38, "dimensions_of_bonding": 3, "is_polar": false, "nearest_neighbours_Å": {"Cm–Te": 3.15, "Cs–Te": 3.79}, "neighbours": {"Cs": "6 Te at 3.79 Å", "Cm": "6 Te at 3.15 Å [CmTe₆ octahedron, angles 87 to 93°]", "Te": "3 Cm at 3.15 Å and 3 Cs at 3.79 Å"}, "lowest_mixture_of_other_formulas": [{"formula": "Cs3Cm7Te12", "space_group": "Pmn2_1", "share_of_atoms": 0.786, "formation_energy_eV_per_atom": -1.566, "structure_is_by_analogy": true}, {"formula": "Cs2Te", "space_group": "Pnma", "share_of_atoms": 0.214, "formation_energy_eV_per_atom": -1.257, "structure_is_from": "the Materials Project"}], "energy_above_that_mixture_meV_per_atom": -82}, "notes_on_the_results": {"notes": ["Through its 6 Te, Cm shares edges with 6 Cm. That count leaves out Cs.", "The formation energy is relative to bcc Cs, antiferromagnetic distorted double hcp Cm and trigonal Te.", "Another structure of this formula, one built by analogy with a form of CsPuTe₂, in space group P6_3/mmc, lies 2 meV per atom below the crystal, which counts as a tie, and has nearly the same volume.", "The relaxed crystal is itself among the listed phases, one built by analogy with a form of CsNdTe₂."]}, "run_times": {"relaxation_and_ground_state": ["r²SCAN+rVV10 single point, 7 runs (spin-polarised): from 15 s (4 atoms, 64 k-points, light settings) to 46 s (8 atoms, 64 k-points, light settings) on 4 vCPUs, summing to 3.0 min.", "r²SCAN+rVV10 relaxation (4 atoms, 50 k-points, spin-polarised, 6 steps): 1.7 min on 4 vCPUs (Intel Xeon).", "r²SCAN+rVV10 relaxation, 2 runs (spin-polarised, 4 steps): 30 s (4 atoms, 256 k-points) and 63 s (8 atoms, 128 k-points) on 16 vCPUs (AMD EPYC).", "r²SCAN+rVV10 single point with band energies, 2 runs (8 atoms, 128 k-points, spin-polarised): 26 s (bands at 25 k-points) and 37 s (bands at 85 k-points) on 16 vCPUs (AMD EPYC).", "r²SCAN+rVV10 single point with band energies (8 atoms, 25 k-points, bands at 11 k-points, spin-polarised): 46 s on 4 vCPUs (AMD EPYC).", "r²SCAN+rVV10+SOC single point with band energies, 2 runs (8 atoms, 25 k-points): 59 s (bands at 11 k-points) and 4.6 min (with a search for the band edges over many further k-points) on 16 vCPUs (AMD EPYC).", "Together these used 2.6 vCPU-hours."]}}